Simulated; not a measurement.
{"step": "CH3C(CH)O* → CH3C(C)O* + H*", "face": "Mo(321)", "about": "Part of a network of reactions for the thermal atomic layer deposition of Mo on itself. The slab was cut from the crystal at rev-vdW-DF2's lattice (a = 3.149 Å), and is 8.2 Å thick, with its lowest 45% of atoms held. It has narrow (110) terraces, between close-packed steps. In rev-vdW-DF2's tests of this slab with Cl, CO and an adatom, a finer k-mesh than the energies' moved an energy of adsorption by up to 0.02 eV (0.9%), a wider cell (where the site was the same) by 0.010 eV (0.5%), and more held layers by 0.007 eV (0.4%), where the percentages are of those energies' mean size.", "method": "Plane-wave PAW DFT in our DFT code. rev-vdW-DF2 made the structures and vibrations, from starts that learned potentials proposed, and r²SCAN+rVV10, optB88-vdW and RPBE are single points on those structures. optB88-vdW is close kin to rev-vdW-DF2, so their agreement shows little, and RPBE has no dispersion, so it binds large fragments too weakly. A star marks what is adsorbed. Each fragment is alone in its cell on a clean face, where a film that grows is crowded and rough. Energies are electronic, with no zero-point energy unless they say so. The slab is Mo66, with its lowest 30 atoms held, in a cell of 1.11 nm² by 25 Å, with a dipole correction. Its k-mesh is 2×2 shifted for structures and 3×3 for energies, which are extrapolated from a Gaussian smearing of 0.2 eV. Each energy had a search for lower electronic states. rev-vdW-DF2's also tested for a magnet, and the other methods have spin only where it found one. Wavenumbers are with the slab held still, so by the reduced mass the stretch of a bond to one of its atoms is too low, by up to about half where that atom is much the lighter. Reactants and products are each at their lowest found, and apart, from runs that aren't among those timed here. Atoms count as bonded within 1.22 times the sum of their covalent radii plus 0.1 Å, and hollows of different stacking aren't told apart.", "search": "The learned potential PET-MAD began 18 scans and 40 guesses with the bonds half made, and refined the lowest, which it also tried at 24 other places. Another learned potential climbed from 32 copies of the lowest tops. DFT tried 3 of the lowest paths, and a lower one may exist. Moves between sites and conformers are taken to be faster than the step. One calculator jumped between all these structures, which is the likely cause of any warning on its trajectory's energy.", "known_errors": ["Against 15 barriers of small molecules on Ru, Rh, Ir and NiAl, derived from measurements (three are those of functionals that match molecular beams, one of them RPBE), the mean absolute error was 0.41 eV (46% of the mean size) in rev-vdW-DF2, 0.50 (55%) in r²SCAN+rVV10, 0.35 (39%) in optB88-vdW and 0.16 (18%) in RPBE. On average rev-vdW-DF2 put the 7 from the gas 0.56 eV (77%) too low, the 5 splittings on the surface 0.29 eV (31%) too low and the 3 recombinations 0.28 eV (22%) too high. In rev-vdW-DF2, 29 differences between them of over 0.2 eV (0.87 on average) were 58% off, and 86% had the right sign. So rev-vdW-DF2 missed our pass mark (0.2 eV and 25%, with differences under 50% off and 85% right in sign). RPBE met it. Trends between faces are barely tested. No measured case had a halogen, a precursor or a large ligand, or was on Mo or a silicide.", "A random 162 steps were searched again on PET-MAD alone, about three times as hard and from another seed. In rev-vdW-DF2 its top was over 0.1 eV lower (about 14% of a typical barrier) in 24, and that much higher in 11. Only 10 of the lower ones were converged saddles that lead to the products, and those were at most 0.5 eV lower.", "As a test of the program alone, VASP made r²SCAN+rVV10 single points on the same structures for 1099 steps of smaller fragments without spin. Its barriers differed from our DFT code's by a mean 0.004 eV (0.6% of their mean size), and by at most 0.03."], "outcome": "The top is a saddle that was converged on DFT's forces, with a negative curvature along its mode. DFT relaxations from its two sides gave the structures before and after it. Those could stop at 0.05 eV/Å, so either may be a shelf and no true minimum.", "top_above_the_reactants_eV": {"rev-vdW-DF2": 0.32, "r²SCAN+rVV10": 0.31, "optB88-vdW": 0.43, "RPBE": 0.45, "range": "0.14 eV, 37% of their mean size (0.12 eV without RPBE)"}, "reaction_energy_eV": {"rev-vdW-DF2": -0.74, "r²SCAN+rVV10": -0.84, "optB88-vdW": -0.67, "RPBE": -0.68, "range": "0.17 eV, 23% of their mean size (0.17 eV without RPBE)", "signs": "agree"}, "rates": {"about": "By transition-state theory, at kT/h over the highest in free energy of the top and the two sides, with no tunnelling, diffusion or count of equivalent paths. Where two fragments meet, a constant is per site, and is to be multiplied by both coverages. The adsorbate's atoms vibrate harmonically on a rigid slab, with imaginary modes and those under 50 cm⁻¹ raised to that, which understates the entropy of what is loosely bound.", "°C": [200, 300, 400], "forward": {"rev-vdW-DF2_zero_point_change_to_the_top_eV": -0.16, "rev-vdW-DF2_prefactor_over_the_top_at_300_°C_per_s": "4.3e+12", "log10_rate_constant_per_s": {"rev-vdW-DF2": [10.9, 11.2, 11.5], "r²SCAN+rVV10": [10.9, 11.3, 11.5], "optB88-vdW": [9.7, 10.3, 10.7], "RPBE": [9.5, 10.1, 10.5], "range": [1.4, 1.2, 1.0], "range_without_RPBE": [1.2, 1.0, 0.8]}}, "backward": {"rev-vdW-DF2_zero_point_change_to_the_top_eV": -0.04, "rev-vdW-DF2_prefactor_over_the_top_at_300_°C_per_s": "7.4e+12", "log10_rate_constant_per_s": {"rev-vdW-DF2": [2.0, 3.9, 5.3], "r²SCAN+rVV10": [1.0, 3.1, 4.6], "optB88-vdW": [1.6, 3.6, 5.0], "RPBE": [1.3, 3.3, 4.8], "range": [1.0, 0.8, 0.7], "range_without_RPBE": [1.0, 0.8, 0.7]}}}, "in_rev-vdW-DF2": {"apart": {"CH3C(CH)O*": "C to 2 Mo; C to 1 Mo; O to 2 Mo", "CH3C(C)O*": "C to 4 Mo; C to 1 Mo; O to 2 Mo", "H*": "H to 2 Mo"}, "along_the_path": {"before": {"eV_against_the_top_on_the_structures_mesh": -0.08, "parting_C1–H2_Å": 1.18, "bonded": "C to 4 Mo; H to 1 Mo; C to 1 Mo; O to 2 Mo"}, "top": {"eV_against_the_top_on_the_structures_mesh": 0.0, "parting_C1–H2_Å": 1.41, "bonded": "C to 4 Mo; H to 1 Mo; C to 1 Mo; O to 2 Mo"}, "after": {"eV_against_the_top_on_the_structures_mesh": -0.81, "parting_C1–H2_Å": 2.72, "bonded": "C to 4 Mo; H to 3 Mo; C to 1 Mo; O to 2 Mo"}}, "at_the_top": {"bonds_to_the_slab_Å": {"C1–Mo(s)": [2.15, 2.15, 2.5, 2.65], "H2–Mo(s)": [1.86], "C3–Mo(s)": [2.24], "O8–Mo(s)": [2.07, 2.2]}, "own_bonds_Å": {"C1–C3": 1.44, "C3–C4": 1.5, "C4–H5": 1.11, "C4–H6": 1.1, "C4–H7": 1.1, "C3–O8": 1.4}, "bader_charge_e": -1.51, "bader_charges_e": {"C1": -0.71, "H2": -0.15, "C3": 0.34, "C4": 0.04, "H5": 0.02, "H6": 0.02, "H7": 0.02, "O8": -1.08}, "work_function_eV": {"clean": 4.45, "with_it": 4.29}, "d_band_centre_of_the_bonded_atoms_when_clean_eV": -0.19, "largest_move_of_a_slab_atom_Å": 0.13, "wavenumbers_cm-1": "624i 116 159 186 216 281 292 328 491 548 552 617 820 964 997 1113 1275 1350 1417 1423 1491 2907 2986 3028", "structure_Å": "C1 0.00 0.00 0.28; H2 0.63 1.16 0.75; C3 -0.46 -0.74 1.42; C4 0.32 -0.92 2.69; H5 0.22 -0.01 3.32; H6 -0.05 -1.77 3.27; H7 1.38 -1.06 2.45; O8 -1.84 -0.93 1.55; Mo(s) -1.21 0.26 -1.48; Mo(s) 0.85 -1.62 -1.44; Mo(s) 1.74 0.79 -0.70; Mo(s) -1.14 -2.38 0.05; Mo(s) -3.26 -0.49 0.10"}}, "run_times": ["a search for a fragment's poses with the learned potential PET-MAD (74 atoms): 356 s on 16 vCPUs (AMD EPYC).", "a search for a step's saddles with the learned potential PET-MAD (74 atoms): 313 s on 16 vCPUs (AMD EPYC).", "rev-vdW-DF2 search for a saddle and its ends in our DFT code, with the learned potential PET-MAD choosing the steps (74 atoms): 692 s on 16 vCPUs (AMD EPYC).", "rev-vdW-DF2 relaxation of a slab in our DFT code (66 atoms): 29 s on 16 vCPUs (AMD EPYC).", "rev-vdW-DF2 single point on a slab in our DFT code, with a search for lower electronic states, 3 runs (66 to 74 atoms): 16 to 375 s each on 16 vCPUs (AMD EPYC).", "r²SCAN+rVV10 single point on a slab in our DFT code, with a search for lower electronic states, 2 runs (66 to 74 atoms): 117 to 662 s each on 16 vCPUs (AMD EPYC, Intel Xeon).", "optB88-vdW single point on a slab in our DFT code, with a search for lower electronic states, 2 runs (66 to 74 atoms): 36 to 126 s each on 16 vCPUs (AMD EPYC, Intel Xeon).", "RPBE single point on a slab in our DFT code, with a search for lower electronic states, 2 runs (66 to 74 atoms): 34 to 48 s each on 16 vCPUs (AMD EPYC).", "searches for saddles and their ends with a learned potential, and not DFT (74 atoms): 20 s on one shared H100.", "rev-vdW-DF2 force constants of an adsorbate by finite differences in our DFT code, 2 runs (74 atoms): 621 to 640 s each on 16 vCPUs (Intel Xeon)."]}